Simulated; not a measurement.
{"formula": "Sr2Au3", "space_group": "Immm", "property": "plasma frequency and Fermi velocity", "method": {"name": "r²SCAN", "program": "The DFT code and BoltzTraP2 26.3.1", "known_error": "In our tests on 28 metals, its plasma frequencies missed the measured ones by 13% in the median and were mostly too high, most of all in the magnets Fe and FeSn, at 1.7 and 2.6 times the measured."}, "notes": ["BoltzTraP2 interpolated the bands from 1718 irreducible k-points. The sums over the Fermi surface are at 300 K, without spin–orbit coupling. The plasma frequency is Drude's, unscreened. All electrons are taken to have one mean free path λ, which isn't calculated. Correlations that make electrons heavier are left out."], "values": {"plasma_frequency_eV": 4.73, "rms_fermi_velocity_1e5_m_per_s": 7.29, "resistivity_times_mean_free_path_1e-16_ohm_m2": 17.2, "lowest_plasma_frequency_eV": 4.1, "highest_plasma_frequency_eV": 5.53, "resistivity_times_mean_free_path_along_best_axis_1e-16_ohm_m2": 12.7, "resistivity_times_mean_free_path_along_worst_axis_1e-16_ohm_m2": 23.7}, "structure": {"cell": {"a": 4.393, "b": 6.801, "c": 8.749}, "sites": [["Sr", "4i", 0, 0, 0.2832], ["Au", "2b", 0, 0.5, 0.5], ["Au", "4g", 0, 0.2899, 0]], "relaxed_in": "r²SCAN", "starting_structure": "a calculated one from the Open Quantum Materials Database"}, "ground_state": {"method": "r²SCAN", "program": "dft", "energy_above_hull_meV_per_atom": 35, "magnetic_order": "none"}, "notes_on_the_results": {"notes": ["The plasma frequency is 5.53 eV along b, 4.42 along a and 4.10 along c, with a root mean square of 4.73. On their own k-mesh, these sums have 0.42 states per eV and atom at the Fermi level.", "The resistivity times λ is 12.7 × 10⁻¹⁶ Ω m² along b, 18.6 along a and 23.7 along c, with a harmonic mean of 17.2.", "The remaining notes are on the crystal's structure and ground state.", "Another structure of this formula, one from Alexandria in space group Cmcm, lies 24 meV per atom below the crystal."]}, "run_times": {"this_property": ["r²SCAN single point with band energies, 2 runs (5 atoms, 360 k-points): 18 s (bands at 106 k-points) and 27 s (bands at 268 k-points) on 4 vCPUs (Intel Xeon).", "r²SCAN single point with band energies, 5 runs (5 atoms, 360 k-points): from 8 s (bands at 698 k-points) to 27 s (bands at 1,718 k-points) on 16 vCPUs, summing to 72 s.", "BoltzTraP2, band interpolation and Boltzmann transport, 4 runs (5 atoms, 4 bands): from 9 s (106 irreducible k-points) to 18 s (1,718 irreducible k-points) on 4 vCPUs (Intel Xeon), summing to 48 s.", "Together these used 25 vCPU-minutes."]}}